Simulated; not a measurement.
{"formula": "ScPd", "space_group": "Pm-3m", "property": "relaxed structure and ground state", "method": {"name": "PBE+D3", "program": "dft", "in_general": "The crystal is relaxed with density functional theory in a plane-wave PAW code, using PBE+D3, with spin. That is PBE, a GGA functional, with the D3(BJ) correction for dispersion forces. DFT starts from a learned potential's guess (PET-MAD or PET-OMat) where that lies near the starting structure, and from the starting structure too where the guess goes far. A few collinear magnetic orders are tried wherever a moment survives, and the relaxation keeps the starting symmetry unless such an order lowers it. All this is at 0 K, for perfectly ordered crystals, without zero-point energy, spin–orbit coupling or a Hubbard U."}, "values": {"volume_Å3_per_atom": 17.43, "density_g_per_cm3": 7.21, "formation_energy_eV_per_atom": -0.91, "band_gap_eV": 0.0, "magnetic_order": "none"}, "structure": {"cell": {"a": 3.267}, "sites": [["Sc", "1a", 0, 0, 0], ["Pd", "1b", 0.5, 0.5, 0.5]], "relaxed_in": "PBE+D3", "starting_structure": "a measured one from the Crystallography Open Database", "before_relaxation": {"space_group": "Pm-3m", "cell": {"a": 3.283}, "sites": [["Sc", "1a", 0, 0, 0], ["Pd", "1b", 0.5, 0.5, 0.5]]}}, "measured": ["Measured at an unlisted temperature: a = 3.283 Å (Transactions of the Metallurgical Society of AIME 224, 1082, 1962; COD 1523179). The relaxed volume is 1.4% smaller."], "notes_on_the_results": {"notes": ["Relaxed ScPd: space group Pm-3m, 2 atoms in the primitive cell, 17.43 Å³ per atom, 7.21 g/cm³", "Neighbours: Sc has 8 Pd at 2.83 Å and 6 Sc at 3.27 Å. Pd has 8 Sc at 2.83 Å and 6 Pd at 3.27 Å.", "Formation energy: −0.910 eV per atom, from hcp Sc (space group P6_3/mmc) and fcc Pd (space group Fm-3m).", "Magnetism: no moments. No lower state came from starting with parallel or opposed spins.", "Band gap (PBE+D3): none, so it is a metal. The density of states at the Fermi level, averaged over about 0.1 eV, is 0.68 per eV per atom."]}, "run_times": {"this_calculation": ["PBE+D3 single point, 9 runs: from 1 s (2 atoms, 256 k-points, spin-polarised) to 6 s (4 atoms, 1,024 k-points, spin-polarised, light settings) on 4 vCPUs (AMD EPYC), summing to 21 s.", "PBE+D3 relaxation, 2 runs (2 atoms): 6 s (2,916 k-points, 5 steps) and 6 s (6,912 k-points, 4 steps) on 4 vCPUs (AMD EPYC).", "PBE+D3 single point with band energies (2 atoms, 1,372 k-points, bands at 204 k-points): 2 s on 4 vCPUs (AMD EPYC).", "s-dftd3, D3 dispersion energies at several volumes (2 atoms): 1 s on 4 vCPUs (AMD EPYC).", "Together these used 2.4 vCPU-minutes."]}}